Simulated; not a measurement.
{"formula": "Nb4Fe4Si7", "space_group": "I4/mmm", "property": "Bader charges", "method": {"name": "r²SCAN, with Bader's analysis of the density", "program": "our DFT code", "known_error": "In our tests on over 100 crystals, our DFT code's and VASP's mean charges of an element differed by 0.01 e in the median, and by about 0.3 e at most, in perchlorates, where our DFT code's match a calculation with all the electrons."}, "notes": ["Sites are numbered by element in the order of the structure's list, and are given only where an element's atoms differ by 0.05 e or more.", "A Bader charge is not an oxidation state: in a salt it's usually smaller, and in an alloy it also counts how the atoms share the space.", "Our own script averages the atoms' charges, and gives any maximum of the density on a bond between two like atoms of a non-metal or metalloid to those atoms.", "Electrons between the atoms, as in an electride, count as an atom's unless the density has a maximum there.", "The remaining notes are on the crystal's structure and ground state.", "r²SCAN can give a metal moments that are too large, or that the real one lacks, and can choose the wrong order."], "values": {"mean_charges_e": {"Nb": 1.01, "Fe": -0.33, "Si": -0.39}, "charges_of_unlike_sites_e": {"Si1": -1.06, "Si2": -0.53, "Si3": 0.09, "Si4": -0.39}, "mean_basin_volumes_Å3": {"Nb": 14.0, "Fe": 11.3, "Si": 13.9}}, "structure": {"cell": {"a": 12.736, "c": 4.887}, "sites": [["Nb", "8h", 0.366, 0.366, 0], ["Nb", "8i", 0.19, 0, 0], ["Fe", "16k", 0.1491, 0.6491, 0.25], ["Si", "4e", 0, 0, 0.2501], ["Si", "8h", 0.2076, 0.2076, 0], ["Si", "8i", 0.4067, 0, 0], ["Si", "8j", 0.2062, 0.5, 0]], "relaxed_in": "r²SCAN", "starting_structure": "a calculated one from the Materials Project"}, "ground_state": {"method": "r²SCAN", "program": "our DFT code", "energy_above_hull_meV_per_atom": 0, "magnetic_order": "antiferromagnetic"}, "run_times": {"this_property": ["Our DFT code, r²SCAN single point with Bader charges (30 atoms, 320 k-points, spin-polarised): 2.9 min on 16 vCPUs (AMD EPYC)."]}}